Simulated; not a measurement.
{"formula": "Mn2CoNi", "space_group": "P4/mmm", "property": "plasma frequency and Fermi velocity", "method": {"name": "r²SCAN", "program": "The DFT code and BoltzTraP2 26.3.1", "known_error": "In our tests on 28 metals, its plasma frequencies missed the measured ones by 13% in the median and were mostly too high, most of all in the magnets Fe and FeSn, at 1.7 and 2.6 times the measured."}, "notes": ["BoltzTraP2 interpolated the bands from 6460 irreducible k-points. The sums over the Fermi surface are at 300 K, without spin–orbit coupling. The plasma frequency is Drude's, unscreened. All electrons are taken to have one mean free path λ, which isn't calculated. Correlations that make electrons heavier are left out.", "These are the figures of the magnetic order that is given, and can change much with that order.", "The remaining notes are on the crystal's structure and ground state.", "r²SCAN puts the magnetic metals Cr, Fe and Co too low in energy beside many of their compounds, so one that has been made can seem unstable, most of all where that element is among its competing phases.", "r²SCAN can give a metal moments that are too large, or that the real one lacks, and can choose the wrong order.", "r²SCAN's large moments on Mn made several metals' volumes over 5% too large in our tests."], "values": {"plasma_frequency_eV": 3.98, "rms_fermi_velocity_1e5_m_per_s": 3.82, "resistivity_times_mean_free_path_1e-16_ohm_m2": 15.0, "lowest_plasma_frequency_eV": 3.83, "highest_plasma_frequency_eV": 4.05, "resistivity_times_mean_free_path_along_best_axis_1e-16_ohm_m2": 14.1, "resistivity_times_mean_free_path_along_worst_axis_1e-16_ohm_m2": 17.3, "spin_polarisation_of_current_percent": 87}, "structure": {"cell": {"a": 2.879, "c": 5.778}, "sites": [["Mn", "2g", 0, 0, 0.2436], ["Co", "1c", 0.5, 0.5, 0], ["Ni", "1d", 0.5, 0.5, 0.5]], "relaxed_in": "r²SCAN", "starting_structure": "a calculated one from the Alexandria database"}, "ground_state": {"method": "r²SCAN", "program": "dft", "energy_above_hull_meV_per_atom": 23, "magnetic_order": "ferromagnetic"}, "notes_on_the_results": {"notes": ["The plasma frequency is 4.05 eV in the ab plane and 3.83 along c, with a root mean square of 3.98.", "The resistivity times λ is 14.1 × 10⁻¹⁶ Ω m² in the ab plane and 17.3 along c, with a harmonic mean of 15.0.", "The mean plasma frequency is 3.85 eV for the majority spin and 1.03 eV for the minority spin, which add in squares. In these sums the two spins have 0.45 and 0.05 states per eV and atom, with root-mean-square velocities of 3.88 and 3.20 × 10⁵ m/s. With one relaxation time, the current's spin polarisation is 87%, in favour of the majority spin."]}, "run_times": {"this_property": ["r²SCAN single point with band energies (4 atoms, 4,096 k-points, bands at 147 k-points, spin-polarised): 14 s on 4 vCPUs (AMD EPYC).", "r²SCAN single point with band energies, 18 runs (4 atoms, 4,096 k-points, spin-polarised): from 7 s to 26 s (both of those: bands at 808 k-points) on 16 vCPUs, summing to 5.2 min.", "BoltzTraP2, band interpolation and Boltzmann transport, 4 runs (4 atoms, 9 bands): from 13 s (147 irreducible k-points) to 59 s (2,448 irreducible k-points) on 4 vCPUs (AMD EPYC), summing to 1.7 min.", "BoltzTraP2, band interpolation and Boltzmann transport (4 atoms, 9 bands, 6,460 irreducible k-points): 3.8 min on 32 vCPUs (AMD EPYC).", "Together these used 3.6 vCPU-hours."]}}